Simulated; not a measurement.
{"formula": "Hf8Ti2FeSb5", "space_group": "I422", "property": "relaxed structure and formation energy", "method": {"name": "r²SCAN", "program": "dft", "known_error": "On magnetic metals in our tests, it missed measured formation enthalpies by 0.08 eV per atom and volumes by 2% on average. Its competing phases and elements may have used any of our builds. Put on one zero, their energies agreed within 0.13 meV per atom in nine of ten, but about one magnetic run in fifty ended in another state."}, "notes": ["A learned potential took the relaxation's first steps, and DFT finished it. No distortion of lower symmetry was looked for, except any that an order of spins or orbitals brings, so the crystal may be unstable against one.", "The values with spin–orbit coupling rest on a further run, with no atom moved and the spins started along c. All the others leave it out.", "The hull is built from a list of measured and predicted phases of these elements, in the same method. Most of those were relaxed by a learned potential and then loosely by DFT, which in a few left the potential's cell as it was.", "In our tests the cohesive energies of 22 transition metals missed by 0.4 eV per atom on average, and a compound carries its elements' errors in proportion.", "The states at the Fermi level are averaged over about 0.1 eV.", "A label such as Sb1 counts that element's sites, in the structure's order.", "Our list of phases has no other structure of this formula, so none was compared.", "r²SCAN puts the magnetic metals Cr, Fe and Co too low in energy beside many of their compounds, so one that has been made can seem unstable, most of all where that element is among its competing phases. In our tests, the formation energies of CoSb, Co₂P, Zr₂Co, HfCo₂, FeGe, FeSi and Cr₃Si lay about 0.1 to 0.2 eV per atom above measured ones, but those of Pt's alloys with Cr or Fe (CrPt₃, FePt, FePt₃ and Fe₃Pt) lay about as far below.", "r²SCAN can give a metal moments that are too large, or that the real one lacks, and can choose the wrong order."], "caution": "Some of these results are doubtful; see the notes after them.", "values": {"formation_energy_eV_per_atom": -0.542, "energy_above_hull_meV_per_atom": 0, "cohesive_energy_eV_per_atom": 5.4, "band_gap_eV": 0.0, "states_at_fermi_level_per_eV_per_atom": 0.66, "unenhanced_sommerfeld_coefficient_mJ_per_K2_per_mol_of_atoms": 1.57, "density_g_per_cm3": 11.24, "volume_Å3_per_atom": 20.21, "magnetic_order": "ferromagnetic", "kind_of_order_is_decided_in_this_method": false, "net_moment_μB_per_formula_unit": 2.1, "formation_energy_with_spin_orbit_eV_per_atom": -0.544, "band_gap_with_spin_orbit_eV": 0.0, "states_at_fermi_level_with_spin_orbit_per_eV_per_atom": 0.67, "dimensions_of_bonding": 3, "is_polar": false, "nearest_neighbours_Å": {"Fe–Sb": 2.72, "Ti–Ti": 2.72, "Ti–Sb": 2.79, "Hf–Fe": 2.83}, "neighbours": {"Hf": "1 Fe at 2.83 Å, 5 Sb at 2.87 to 3.21 Å, 7 Hf at 3.14 to 3.54 Å and 2 Ti at 3.47 and 3.51 Å", "Ti": "2 Ti at 2.72 Å, 4 Sb at 2.79 Å and 8 Hf (4 at 3.47 and 4 at 3.51 Å)", "Fe": "2 Sb at 2.72 Å and 8 Hf at 2.83 Å", "Sb1": "2 Fe at 2.72 Å and 8 Hf at 2.87 Å", "Sb2": "2 Ti at 2.79 Å and 8 Hf at 2.93 to 3.21 Å"}, "shortest_distances_of_other_pairs_Å": {"Sb–Sb": 3.93}, "lowest_mixture_of_other_formulas": [{"formula": "Hf5Sb3", "space_group": "I4/mcm", "share_of_atoms": 0.423, "formation_energy_eV_per_atom": -0.557, "structure_is_by_analogy": true}, {"formula": "HfTiSb", "space_group": "Pnma", "share_of_atoms": 0.375, "formation_energy_eV_per_atom": -0.589, "structure_is_from": "OQMD"}, {"formula": "Hf6FeSb2", "space_group": "P-62m", "share_of_atoms": 0.13, "formation_energy_eV_per_atom": -0.441, "structure_is_from": "the Materials Project"}, {"formula": "HfFe2", "space_group": "Fd-3m", "share_of_atoms": 0.072, "formation_energy_eV_per_atom": -0.256, "structure_is_from": "the Materials Project"}], "energy_above_that_mixture_meV_per_atom": -10}, "structure": {"cell": {"a": 10.907, "c": 5.436}, "sites": [["Hf", "16k", 0.0788, 0.2158, 0.2412], ["Ti", "4c", 0, 0.5, 0], ["Fe", "2a", 0, 0, 0], ["Sb", "2b", 0, 0, 0.5], ["Sb", "8j", 0.1579, 0.6579, 0.25]], "relaxed_in": "r²SCAN", "before_relaxation": {"source": "a calculated one, made by putting other elements into a structure from the Materials Project or the Crystallography Open Database and relaxing it with the learned potential PET-OMat", "space_group": "I422", "cell": {"a": 10.953, "c": 5.437}, "sites": [["Hf", "16k", 0.0783, 0.2159, 0.2393], ["Ti", "4c", 0, 0.5, 0], ["Fe", "2a", 0, 0, 0], ["Sb", "2b", 0, 0, 0.5], ["Sb", "8j", 0.158, 0.658, 0.25]]}}, "notes_on_the_results": {"notes": ["The formation energy is relative to hcp Hf, ω-Ti (lower in r²SCAN than its usual form), ferromagnetic bcc Fe and rhombohedral Sb.", "The magnetic order is undecided, since the lowest states are too close to rank with confidence."]}, "run_times": {"relaxation_and_ground_state": ["The learned potential PET-OMat, first guess at the structure, which DFT may not use (16 atoms): 7 s on 4 vCPUs (AMD EPYC).", "r²SCAN single point, 6 runs: from 36 s (16 atoms, 160 k-points, light settings) to 2.6 min (32 atoms, 80 k-points, spin-polarised, light settings) on 4 vCPUs, summing to 9.1 min.", "r²SCAN single point, 2 runs (32 atoms, spin-polarised): 7 s (96 k-points, light settings) and 9 s (160 k-points) on one H100 GPU.", "r²SCAN single point, 3 runs (spin-polarised): from 2.3 min (64 atoms, 40 k-points, light settings) to 12 min (64 atoms, 80 k-points) on 16 vCPUs, summing to 17 min.", "r²SCAN relaxation, 2 runs (spin-polarised, 5 steps): 38 s (16 atoms, 160 k-points) and 12 min (64 atoms, 40 k-points) on 16 vCPUs.", "r²SCAN single point with band energies (16 atoms, 320 k-points, bands at 82 k-points, spin-polarised): 56 s on 16 vCPUs (AMD EPYC).", "r²SCAN single point with density of states (16 atoms, 81 k-points, 648-point k-mesh for the density of states, spin-polarised): 1.8 min on 4 vCPUs (AMD EPYC 9R45).", "r²SCAN+SOC single point with density of states (16 atoms, 81 k-points, 648-point k-mesh for the density of states): 7.2 min on 4 vCPUs (Intel Xeon 6975P-C).", "Together these used 9.3 vCPU-hours and 17 s of an H100."]}}